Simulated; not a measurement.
{"formula": "Cs2AgBiBr6", "space_group": "Fm-3m", "property": "the optical frequencies, with the atoms that move in each", "method": {"name": "lattice dynamics at Γ, starting from the crystal as relaxed in HSE06+D3", "program": "our DFT code", "run_in": "HSE06+D3", "as_run": ["Our DFT code calculated the vibrations at Γ by perturbation theory in HSE06+D3, for the relaxed crystal. The force constants come from a coarser k-mesh than usual, and are corrected by the change that r²SCAN shows between the two."], "in_general": "The harmonic frequencies at the zone centre of the primitive cell are calculated in the ground state's own method and magnetic order, for a metal or an insulator. They leave out the longitudinal shift, anharmonicity and the rest of the zone, so they can't show that a crystal is stable. Against 15 or more crystals' measurements, r²SCAN's and HSE06's highest frequency was typically 2 or 3% off, more if soft. Our DFT code gives the force constants, or VASP the forces on displaced atoms, from which our own scripts take them. The scripts impose the crystal's symmetry and the acoustic sum rule, and find the modes."}, "notes": ["Our DFT code calculated the vibrations at Γ by perturbation theory in HSE06+D3, for the relaxed crystal. The force constants come from a coarser k-mesh than usual, and are corrected by the change that r²SCAN shows between the two."], "caution": "Some of these results are doubtful; see the notes after them.", "structure": {"cell": {"a": 11.197}, "sites": [["Cs", "8c", 0.25, 0.25, 0.25], ["Ag", "4a", 0, 0, 0], ["Bi", "4b", 0.5, 0.5, 0.5], ["Br", "24e", 0.2482, 0, 0]], "relaxed_in": "HSE06+D3", "starting_structure": "a calculated one from the Materials Project"}, "values": {"lowest_optical_vibration_at_Γ_in_cm⁻¹": -23, "highest_vibration_at_Γ_without_the_longitudinal_shift_in_cm⁻¹": 187}, "notes_on_the_results": {"notes": ["Optical vibrations at Γ in cm⁻¹, each with the element that has the largest share of its kinetic energy: 23i (×3, 100% Br), 37 (×3, 99% Cs), 38 (×3, 69% Cs), 42 (×3, 100% Br), 51 (×3, 66% Br), 70 (×3, 99% Br), 102 (×3, 56% Ag), 145 (×2, 100% Br), 149 (×3, 70% Br), 187 (100% Br). In a polar crystal these are the transverse frequencies.", "An imaginary frequency means that in HSE06+D3 the crystal would distort along that vibration. Moving the atoms along the vibration at 23i cm⁻¹ would lower the space group to I4/m, R-3 or C2/m, or further, depending on how its components are combined.", "With an imaginary vibration, no element's frequency in step with its copies is given, nor the root mean square of all."], "on_the_method": {"caveats": ["An imaginary frequency means that in HSE06+D3 the crystal would distort along that vibration."]}}, "run_times": {"this_calculation": ["Our DFT code, HSE06+D3 DFPT Γ-point phonons with their ground state (10 atoms, 3×3×3 k-mesh): 7.6 min on 32 vCPUs (Intel Xeon).", "Our DFT code, r²SCAN DFPT Γ-point phonons with their ground state (10 atoms, 3×3×3 k-mesh): 3.5 min on 4 vCPUs (Intel Xeon).", "Our DFT code, r²SCAN DFPT Γ-point phonons with their ground state (10 atoms, 4×4×4 k-mesh): 1.7 min on 16 vCPUs (Intel Xeon).", "Together these used 4.7 vCPU-hours."]}}